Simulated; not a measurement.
{"step": "CCCCHO* + O* → CCCCO* + OH*", "face": "Ru(10-11)", "about": "Part of a network of reactions for the thermal atomic layer deposition of Ru on itself. The slab was cut from the crystal at rev-vdW-DF2's lattice (a = 2.711, c = 4.276 Å), and is 6.5 Å thick, with its lowest 50% of atoms held. In rev-vdW-DF2 its surface energy is 10% above that of the lowest face that was tried, (0001). In rev-vdW-DF2's tests of this slab with Cl, CO and an adatom, a finer k-mesh than the energies' moved an energy of adsorption by up to 0.02 eV (1.0%), a wider cell (where the site was the same) by 0.008 eV (0.4%), and more held layers by 0.09 eV (4.8%), where the percentages are of those energies' mean size.", "method": "Plane-wave PAW DFT in our DFT code. rev-vdW-DF2 made the structures and vibrations, from starts that learned potentials proposed, and r²SCAN+rVV10, optB88-vdW and RPBE are single points on those structures. optB88-vdW is close kin to rev-vdW-DF2, so their agreement shows little, and RPBE has no dispersion, so it binds large fragments too weakly. A star marks what is adsorbed. Each fragment is alone in its cell on a clean face, where a film that grows is crowded and rough. Energies are electronic, with no zero-point energy unless they say so. The slab is Ru56, with its lowest 28 atoms held, in a cell of 0.93 nm² by 22.5 Å, with a dipole correction. Its k-mesh is 2×2 shifted for structures and 3×3 for energies, which are extrapolated from a Gaussian smearing of 0.2 eV. Each energy had a search for lower electronic states. rev-vdW-DF2's also tested for a magnet, and the other methods have spin only where it found one. Wavenumbers are with the slab held still, so by the reduced mass the stretch of a bond to one of its atoms is too low, by up to about half where that atom is much the lighter. Reactants and products are each at their lowest found, and apart, from runs that aren't among those timed here. Atoms count as bonded within 1.22 times the sum of their covalent radii plus 0.1 Å, and hollows of different stacking aren't told apart.", "search": "The learned potential PET-MAD began 18 scans and 40 guesses with the bonds half made, and refined the lowest, which it also tried at 24 other places. Another learned potential climbed from 32 copies of the lowest tops. DFT tried 4 of the lowest paths, and a lower one may exist. Moves between sites and conformers are taken to be faster than the step. One calculator jumped between all these structures, which is the likely cause of any warning on its trajectory's energy.", "known_errors": ["Against 15 barriers of small molecules on Ru, Rh, Ir and NiAl, derived from measurements (three are those of functionals that match molecular beams, one of them RPBE), the mean absolute error was 0.41 eV (46% of the mean size) in rev-vdW-DF2, 0.50 (55%) in r²SCAN+rVV10, 0.35 (39%) in optB88-vdW and 0.16 (18%) in RPBE. On average rev-vdW-DF2 put the 7 from the gas 0.56 eV (77%) too low, the 5 splittings on the surface 0.29 eV (31%) too low and the 3 recombinations 0.28 eV (22%) too high. In rev-vdW-DF2, 29 differences between them of over 0.2 eV (0.87 on average) were 58% off, and 86% had the right sign. So rev-vdW-DF2 missed our pass mark (0.2 eV and 25%, with differences under 50% off and 85% right in sign). RPBE met it. Trends between faces are barely tested. No measured case had a halogen, a precursor or a large ligand, or was on Mo or a silicide.", "A random 162 steps were searched again on PET-MAD alone, about three times as hard and from another seed. In rev-vdW-DF2 its top was over 0.1 eV lower (about 14% of a typical barrier) in 24, and that much higher in 11. Only 10 of the lower ones were converged saddles that lead to the products, and those were at most 0.5 eV lower.", "As a test of the program alone, VASP made r²SCAN+rVV10 single points on the same structures for 1099 steps of smaller fragments without spin. Its barriers differed from our DFT code's by a mean 0.004 eV (0.6% of their mean size), and by at most 0.03."], "outcome": "The top is a saddle that was converged on DFT's forces, with a negative curvature along its mode. DFT relaxations from its two sides gave the structures before and after it. Those could stop at 0.05 eV/Å, so either may be a shelf and no true minimum.", "top_above_the_reactants_eV": {"rev-vdW-DF2": 2.03, "r²SCAN+rVV10": 2.15, "optB88-vdW": 2.06, "RPBE": 1.89, "range": "0.26 eV, 13% of their mean size (0.12 eV without RPBE)"}, "reaction_energy_eV": {"rev-vdW-DF2": 0.73, "r²SCAN+rVV10": 0.72, "optB88-vdW": 0.78, "RPBE": 0.67, "range": "0.11 eV, 15% of their mean size (0.06 eV without RPBE)", "signs": "agree"}, "rates": {"about": "By transition-state theory, at kT/h over the highest in free energy of the top and the two sides, with no tunnelling, diffusion or count of equivalent paths. Where two fragments meet, a constant is per site, and is to be multiplied by both coverages. The adsorbate's atoms vibrate harmonically on a rigid slab, with imaginary modes and those under 50 cm⁻¹ raised to that, which understates the entropy of what is loosely bound.", "°C": [200, 300, 400], "forward": {"rev-vdW-DF2_zero_point_change_to_the_top_eV": -0.19, "rev-vdW-DF2_prefactor_over_the_top_at_300_°C_per_s": "5.0e+13", "log10_rate_constant_per_s": {"rev-vdW-DF2": [-6.0, -2.5, 0.0], "r²SCAN+rVV10": [-7.3, -3.6, -0.9], "optB88-vdW": [-6.4, -2.8, -0.3], "RPBE": [-4.6, -1.3, 1.0], "range": [2.7, 2.3, 1.9], "range_without_RPBE": [1.3, 1.1, 0.9]}}, "backward": {"rev-vdW-DF2_zero_point_change_to_the_top_eV": -0.14, "rev-vdW-DF2_prefactor_over_the_top_at_300_°C_per_s": "7.3e+12", "log10_rate_constant_per_s": {"rev-vdW-DF2": [0.4, 2.6, 4.2], "r²SCAN+rVV10": [-0.9, 1.5, 3.2], "optB88-vdW": [0.6, 2.8, 4.3], "RPBE": [1.3, 3.3, 4.8], "range": [2.2, 1.8, 1.6], "range_without_RPBE": [1.5, 1.3, 1.1]}}}, "in_rev-vdW-DF2": {"apart": {"CCCCHO*": "C to 4 Ru; C to 2 Ru (×2); O to 1 Ru", "O*": "O to 3 Ru", "CCCCO*": "C to 4 Ru; C to 2 Ru (×2); C to 1 Ru", "OH*": "O to 3 Ru"}, "along_the_path": {"before": {"eV_against_the_top_on_the_structures_mesh": -1.25, "parting_C4–H5_Å": 1.12, "forming_H5–O7_Å": 2.77, "bonded": "C to 4 Ru; C to 2 Ru (×2); O to 3 Ru"}, "top": {"eV_against_the_top_on_the_structures_mesh": 0.0, "parting_C4–H5_Å": 1.53, "forming_H5–O7_Å": 1.14, "bonded": "C to 4 Ru; C to 2 Ru (×2); O to 3 Ru"}, "after": {"eV_against_the_top_on_the_structures_mesh": -0.87, "parting_C4–H5_Å": 2.8, "forming_H5–O7_Å": 0.97, "bonded": "C to 4 Ru; C to 2 Ru (×2); O to 3 Ru"}}, "at_the_top": {"bonds_to_the_slab_Å": {"C1–Ru(s)": [2.04, 2.07, 2.34, 2.38], "C2–Ru(s)": [2.11, 2.17], "C3–Ru(s)": [2.11, 2.22], "O7–Ru(s)": [2.07, 2.08, 2.31]}, "own_bonds_Å": {"C1–C2": 1.37, "C2–C3": 1.4, "C3–C4": 1.47, "C4–O6": 1.19, "H5–O7": 1.14}, "bader_charge_e": -1.58, "bader_charges_e": {"C1": -0.41, "C2": -0.3, "C3": -0.23, "C4": 0.88, "H5": 0.44, "O6": -1.01, "O7": -0.95}, "work_function_eV": {"clean": 5.2, "with_it": 5.56}, "d_band_centre_of_the_bonded_atoms_when_clean_eV": -1.38, "largest_move_of_a_slab_atom_Å": 0.11, "wavenumbers_cm-1": "1169i 53 119 193 203 271 282 308 362 375 427 445 493 501 700 748 1007 1048 1292 1442 1776", "structure_Å": "C1 0.00 0.00 0.97; C2 1.31 0.02 1.40; C3 2.49 -0.71 1.62; C4 2.71 -1.65 2.72; H5 2.54 -3.06 2.14; O6 3.07 -1.55 3.85; O7 2.71 -3.91 1.41; Ru(s) 1.51 -1.36 -0.27; Ru(s) 1.49 1.36 -0.22; Ru(s) -1.21 1.37 0.06; Ru(s) -1.19 -1.42 0.05; Ru(s) 3.77 -0.03 0.09; Ru(s) 1.48 -4.08 -0.26; Ru(s) 3.76 -2.81 -0.01; Ru(s) 3.69 -5.48 0.02"}}, "run_times": ["a search for a fragment's poses with the learned potential PET-MAD (62 atoms): 382 s on 16 vCPUs (Intel Xeon).", "a search for a step's saddles with the learned potential PET-MAD (63 atoms): 406 s on 16 vCPUs (AMD EPYC).", "rev-vdW-DF2 search for a saddle and its ends in our DFT code, with the learned potential PET-MAD choosing the steps, 2 runs (63 atoms): 472 to 624 s each on 16 vCPUs (AMD EPYC, Intel Xeon).", "rev-vdW-DF2 relaxation of a slab in our DFT code (56 atoms): 27 s on 16 vCPUs (AMD EPYC).", "rev-vdW-DF2 single point on a slab in our DFT code, with a search for lower electronic states, 3 runs (56 to 63 atoms): 19 to 410 s each on 16 vCPUs (AMD EPYC, Intel Xeon).", "r²SCAN+rVV10 single point on a slab in our DFT code, with a search for lower electronic states, 2 runs (56 to 63 atoms): 134 to 364 s each on 16 vCPUs (AMD EPYC, Intel Xeon).", "optB88-vdW single point on a slab in our DFT code, with a search for lower electronic states, 2 runs (56 to 63 atoms): 45 to 157 s each on 16 vCPUs (AMD EPYC, Intel Xeon).", "RPBE single point on a slab in our DFT code, with a search for lower electronic states, 2 runs (56 to 63 atoms): 65 to 90 s each on 16 vCPUs (Intel Xeon).", "searches for saddles and their ends with a learned potential, and not DFT (63 atoms): 39 s on one shared H100.", "rev-vdW-DF2 force constants of an adsorbate by finite differences in our DFT code, 2 runs (63 atoms): 292 to 305 s each on 16 vCPUs (AMD EPYC, Intel Xeon)."]}